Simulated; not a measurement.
{"formula": "Ta2Nb3Ru", "space_group": "Cmmm", "property": "relaxed structure and formation energy", "method": {"name": "r²SCAN", "program": "dft", "known_error": "On alloys and other crystals with few anions or none in our tests, it missed measured formation enthalpies by 0.05 eV per atom and volumes by 1.5% on average. Its competing phases and elements may have used any of our builds. Put on one zero, their energies agreed within 0.13 meV per atom in nine of ten, but about one magnetic run in fifty ended in another state."}, "notes": ["A learned potential took the relaxation's first steps, and DFT finished it. No distortion of lower symmetry was looked for, except any that an order of spins or orbitals brings, so the crystal may be unstable against one.", "The values with spin–orbit coupling rest on a further run, with no atom moved. All the others leave it out.", "The hull is built from a list of measured and predicted phases of these elements, in the same method. Most of those were relaxed by a learned potential and then loosely by DFT, which in a few left the potential's cell as it was.", "In our tests the cohesive energies of 22 transition metals missed by 0.4 eV per atom on average, and a compound carries its elements' errors in proportion.", "The states at the Fermi level are averaged over about 0.1 eV.", "A label such as Ta1 counts that element's sites, in the structure's order.", "The formation energy is relative to bcc Ta, bcc Nb and hcp Ru.", "Our list of phases has no other structure of this formula, so none was compared."], "structure": {"cell": {"a": 4.581, "b": 13.71, "c": 6.559}, "sites": [["Ta", "2a", 0, 0, 0], ["Ta", "2d", 0, 0, 0.5], ["Ta", "4i", 0, 0.3322, 0], ["Nb", "4l", 0, 0.5, 0.255], ["Nb", "8n", 0, 0.1687, 0.257], ["Ru", "4j", 0, 0.3324, 0.5]], "relaxed_in": "r²SCAN", "before_relaxation": {"source": "a calculated one from the Alexandria database", "space_group": "Cmmm", "cell": {"a": 4.598, "b": 13.789, "c": 6.587}, "sites": [["Ta", "2a", 0, 0, 0], ["Ta", "2d", 0, 0, 0.5], ["Ta", "4i", 0, 0.3325, 0], ["Nb", "4l", 0, 0.5, 0.2547], ["Nb", "8n", 0, 0.1685, 0.2558], ["Ru", "4j", 0, 0.3323, 0.5]]}}, "values": {"formation_energy_eV_per_atom": -0.172, "energy_above_hull_meV_per_atom": 43, "cohesive_energy_eV_per_atom": 7.09, "band_gap_eV": 0.0, "states_at_fermi_level_per_eV_per_atom": 0.64, "unenhanced_sommerfeld_coefficient_mJ_per_K2_per_mol_of_atoms": 1.5, "density_g_per_cm3": 11.96, "volume_Å3_per_atom": 17.16, "magnetic_order": "none", "formation_energy_with_spin_orbit_eV_per_atom": -0.174, "band_gap_with_spin_orbit_eV": 0.0, "states_at_fermi_level_with_spin_orbit_per_eV_per_atom": 0.65, "dimensions_of_bonding": 3, "is_polar": false, "nearest_neighbours_Å": {"Nb–Ru": 2.75, "Ta–Nb": 2.8}, "neighbours": {"Ta1": "8 Nb (4 at 2.84 and 4 at 2.86 Å) and 6 Ta (4 at 3.25 and 2 at 3.28 Å)", "Ta2": "8 Nb (4 at 2.80 and 4 at 2.81 Å), 4 Ru at 3.24 Å and 2 Ta at 3.28 Å", "Ta3": "8 Nb (2 at 2.81 and 6 at 2.84 Å), 4 Ta (2 at 3.21 and 2 at 3.25 Å) and 2 Ru at 3.28 Å", "Nb1": "6 Ta (2 at 2.80 and 4 at 2.84 Å), 2 Ru at 2.80 Å and 6 Nb (1 at 3.21, 4 at 3.26 and 1 at 3.34 Å)", "Nb2": "3 Ru (1 at 2.75 and 2 at 2.79 Å), 5 Ta (2 at 2.81, 2 at 2.84 and 1 at 2.86 Å) and 6 Nb at 3.19 to 3.37 Å", "Ru": "8 Nb (2 at 2.75, 4 at 2.79 and 2 at 2.80 Å), 2 Ru at 3.22 Å and 4 Ta (2 at 3.24 and 2 at 3.28 Å)"}, "lowest_mixture_of_other_formulas": [{"formula": "Ta2Nb2Ru", "space_group": "I4/mmm", "share_of_atoms": 0.625, "formation_energy_eV_per_atom": -0.254, "structure_is_from": "Alexandria"}, {"formula": "Nb8Ru", "space_group": "I4/mmm", "share_of_atoms": 0.188, "formation_energy_eV_per_atom": -0.13, "structure_is_from": "OQMD"}, {"formula": "Ta4Nb4Ru", "space_group": "I4/mmm", "share_of_atoms": 0.188, "formation_energy_eV_per_atom": -0.165, "structure_is_from": "Alexandria"}], "energy_above_that_mixture_meV_per_atom": 43}, "notes_on_the_results": {"notes": ["No lower state came from starting with parallel or opposed spins."]}, "run_times": {"relaxation_and_ground_state": ["The learned potential PET-MAD, first guess at the structure, which DFT may not use (12 atoms): 9 s on 4 vCPUs (Intel Xeon).", "r²SCAN single point, 10 runs (12 atoms): from 15 s (160 k-points, light settings) to 36 s (432 k-points) on 4 vCPUs (AMD EPYC), summing to 4.2 min.", "r²SCAN single point, 2 runs (24 atoms, 80 k-points, spin-polarised, light settings): 16 to 17 s each on 16 vCPUs (AMD EPYC).", "r²SCAN relaxation, 2 runs (12 atoms): 6 s (192 k-points, 5 steps) and 17 s (432 k-points, 4 steps) on 16 vCPUs (AMD EPYC).", "r²SCAN single point with band energies (12 atoms, 216 k-points, bands at 214 k-points): 8 s on 16 vCPUs (AMD EPYC).", "r²SCAN single point with density of states (12 atoms, 135 k-points, 1,080-point k-mesh for the density of states): 12 s on 16 vCPUs (AMD EPYC).", "r²SCAN+SOC single point with density of states (12 atoms, 135 k-points, 1,080-point k-mesh for the density of states): 39 s on 16 vCPUs (AMD EPYC).", "Together these used 48 vCPU-minutes."]}}